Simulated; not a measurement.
{"formula": "ZnBeSe2", "space_group": "P-4m2", "property": "Pockels effect", "method": {"name": "r²SCAN perturbation theory for χ⁽²⁾, the Raman tensors, the Born charges and the vibrations at Γ, in a clamped cell at 0 K and at low optical frequency", "program": "The DFT code, with our own scripts for combining those by Veithen, Gonze and Ghosez's formula", "known_error": "In our tests on ten bulk crystals with gaps over 1.5 eV in r²SCAN, a main entry was typically 16% from the measured one and 0.6 to 1.3 times it, but three or four times off against films of AlN and GaN, and other entries were rougher."}, "notes": ["r is in Voigt's notation, with x, y and z along a, b and c. Symmetry gives the entries that aren't listed, and all change sign in the inverted crystal.", "Each largest value is over all polarisations of the light and directions of the field. The field's sense, which isn't given, is the one that makes r positive, and its parts' signs follow that.", "A field E changes the refractive index n by −n³rE/2.", "The remaining notes are on the crystal's structure and ground state.", "The gap in r²SCAN is typically 20 to 30% too narrow, by our tests."], "structure": {"cell": {"a": 3.812, "c": 5.469}, "sites": [["Zn", "1a", 0, 0, 0], ["Be", "1c", 0.5, 0.5, 0.5], ["Se", "2g", 0, 0.5, 0.275]], "relaxed_in": "r²SCAN", "starting_structure": "a calculated one from the Open Quantum Materials Database"}, "values": {"largest_r_pm_per_V": 1.07, "largest_n3r_pm_per_V": 15.6, "largest_n3r_over_the_permittivity_along_the_field_pm_per_V": 1.8, "of_the_largest_r": {"light_polarised": "at θ = 49° from z and φ = 0° from x", "field": "at θ = 68° from z and φ = 0° from x", "electrons_part_pm_per_V": 1.2, "ions_part_pm_per_V": -0.14, "clamped_permittivity_along_the_field": 8.66, "vibrations_that_give_most": [{"frequency_cm-1": 104, "part_pm_per_V": 0.52, "kinetic_energy": "64% on Se and 31% on Zn"}, {"frequency_cm-1": 423, "part_pm_per_V": -0.4, "kinetic_energy": "91% on Be"}, {"frequency_cm-1": 219, "part_pm_per_V": -0.18, "kinetic_energy": "59% on Se and 41% on Zn"}]}, "r_pm_per_V": {"r51": 1.0, "r13": 0.71}, "electrons_parts_pm_per_V": {"r51": 1.06, "r13": 1.07}, "ions_parts_pm_per_V": {"r51": -0.06, "r13": -0.37}, "refractive_indices_for_light_polarised": {"across c": 2.437, "along c": 2.458}}, "ground_state": {"method": "r²SCAN", "program": "dft", "energy_above_hull_meV_per_atom": 27, "magnetic_order": "none"}, "notes_on_the_results": {"notes": ["The electrons' response keeps r²SCAN's own gap, which is about 3.0 eV on its k-mesh, though a mesh can miss the band edges. The cell is clamped, as above its acoustic resonances, so the part that a piezoelectric strain adds is left out.", "The product n³r is largest for about the same light and field as r.", "The ratio of n³r to the clamped permittivity along the field is largest for about the same light and field as r."]}, "run_times": {"this_property": ["r²SCAN DFPT Raman tensors and χ⁽²⁾ with their ground state (4 atoms, 48 k-points, 486-point k-mesh for the density and further k-points of its own for the field's response): 39 s on 16 vCPUs (AMD EPYC).", "r²SCAN DFPT Γ-point phonons, permittivity and Born charges with their ground state (4 atoms, 108 k-points, 256-point k-mesh for the density and further k-points of its own for the field's response): 32 s on 4 vCPUs (AMD EPYC).", "Together these used 13 vCPU-minutes."]}}